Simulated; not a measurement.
{"formula": "Cu2HgSnSeS3", "space_group": "Cm", "property": "point defect", "of": {"defect": "La on Hg's site"}, "method": {"name": "r²SCAN supercell at one k-point, searched from several starting structures in PBEsol, corrected for its size, and set against HSE06's band edges", "program": "VASP 6.6.1, with our DFT code for the band edges and the permittivity, and pydefect 0.10.1 for the correction", "known_error": "Twenty donors' levels were 0.15 eV from measured ones on average, but the seven deeper than 0.1 eV were 0.4 off and the worst 1.4; formation energies were 0.5 eV off for Schottky and Frenkel pairs, nearly all in halides, and a like calculation of neutral oxygen vacancies was 0.8 eV off; those tests had no host whose gap r²SCAN closes."}, "notes": ["Charges from +1 to −1 were calculated, in a supercell of 48 atoms whose images lie 10.5 Å apart. There, at one mean-value k-point, away from Γ, VASP relaxed eleven defect structures with PBEsol, and then, with r²SCAN, the best at each charge that the defect held. A relaxation stops, often at its first step in the second functional, once it is predicted to gain under 4 meV more in the first or 8 meV in the second, and that gain is counted. One that runs out of steps may have up to 50 meV left. The size correction (after Kumagai and Oba) uses a static permittivity of 14.2 to 17.0 by axis, from our DFT code's perturbation theory with r²SCAN. That functional gives this crystal next to no gap, so the permittivity is a rough one, from a coarse k-mesh that avoids the points of high symmetry.", "Where La has a partly filled d or f shell, its levels are less sure, since r²SCAN misplaces such a shell.", "The remaining notes are on the crystal's structure and ground state.", "r²SCAN puts Cu's and Ag's filled d levels too high, so such a compound's gap is typically 0.6 to 1.1 eV too narrow, and can close."], "caution": "Some of these results are doubtful; see the notes after them.", "structure": {"cell": {"a": 7.993, "b": 7.996, "c": 6.811, "beta": 125.59}, "sites": [["Cu", "4b", 0, 0.2354, 0], ["Hg", "2a", 0.4927, 0, 0.4815], ["Sn", "2a", 0.9855, 0, 0.4834], ["Se", "2a", 0.3779, 0, 0.7762], ["S", "2a", 0.8892, 0, 0.7654], ["S", "4b", 0.351, 0.2607, 0.2053]], "relaxed_in": "r²SCAN", "starting_structure": "a calculated one from the Open Quantum Materials Database"}, "values": {"host_band_gap_eV": 0.62, "stable_charges": [1, 0], "transition_levels": [{"charges": "+1/0", "above_valence_band_eV": 0.61, "below_conduction_band_eV": 0.01, "kind": "shallow donor"}], "formation_energy_with_fermi_level_at_valence_band_top_eV": {"+1": 0.93, "0": 1.55}, "formation_energy_with_fermi_level_in_mid_gap_eV": 1.24, "growth_for_these_energies": {"favours_the_defect": "most", "chemical_potentials_from_elements_at_0_K_eV": {"La": -5.58, "Hg": 0.0}, "in_equilibrium_with": ["the phases into which the crystal would decompose, in its place", "elemental Hg", "solid HgSe from the Materials Project", "solid SnS from the Materials Project", "solid Cu₃SnS₄ from Alexandria", "solid SnSe from the Materials Project", "solid La₃CuSnS₇ from the Materials Project"]}}, "ground_state": {"method": "r²SCAN", "program": "our DFT code", "energy_above_hull_meV_per_atom": 26, "magnetic_order": "none"}, "notes_on_the_results": {"notes": ["Aligned by the mean electrostatic potential, HSE06's valence-band top lies 0.58 eV below r²SCAN's, and its conduction-band bottom 0.01 eV above r²SCAN's, whose gap is 0.04 eV with the supercell's settings. Since its bands meet or nearly do, r²SCAN's edges needn't be the same states as HSE06's, so whatever rests on them is rough. Spin–orbit coupling is left out, and may narrow that gap by up to a few tenths of an eV. Unless it is said below, a deep level stays put while those edges move, so its depth changes by that edge's shift.", "The level (+1/0) is shallow: no deeper state of its electron was found by a search that began in PBEsol, and a hydrogen-like model with a calculated band mass of 0.1 free-electron masses binds it by under 0.01 eV.", "At a charge of +1, it has 3 S at 2.72 to 2.84 Å and 1 Se at 3.00 Å, where Hg had 3 S at 2.58 Å and 1 Se at 2.65 Å, and lies 0.7 Å off the site.", "These energies put the crystal 26 meV per atom above its competing phases of other formulas, which is within the functional's error, so it is taken as level with them, which narrows the chemical potentials' range or fixes them.", "With the Fermi level at the valence-band top, the formation energy is 3.35 eV at a charge of −1. By these runs that charge is never stable, and in a larger cell the defect may not keep it.", "With so narrow a gap in r²SCAN the bands are far from parabolic, so the band mass is rough, and so is a shallow level's depth. Only the nearest neighbours are listed, so longer bonds may be left out."]}, "run_times": {"this_property": ["Our DFT code, r²SCAN single point (8 atoms, 60 k-points): 6 s on 4 vCPUs (AMD EPYC).", "Our DFT code, HSE06 single point with band energies, 2 runs (8 atoms, 80 k-points): 1.7 min (bands at 5 k-points) and 2.6 min (bands at 2 k-points) on 16 vCPUs (Intel Xeon).", "Our DFT code, HSE06 single point (8 atoms, 80 k-points): 80 s on 16 vCPUs (Intel Xeon).", "Our DFT code, r²SCAN single point with band energies (8 atoms, 5×5×5 k-mesh, bands at 4 k-points): 12 s on 4 vCPUs (AMD EPYC).", "Our DFT code, r²SCAN DFPT permittivity and Born charges with their ground state (8 atoms, 48 k-points): 3.1 min on 16 vCPUs (Intel Xeon).", "Our DFT code, r²SCAN DFPT Γ-point phonons with their ground state (8 atoms, 48 k-points): 11 min on 16 vCPUs (Intel Xeon).", "pydefect, finite-size charge corrections, 10 runs: 2 s each on 4 vCPUs (AMD EPYC), summing to 20 s.", "Its runs, timed or not, include those on the perfect crystal, and any on an element, but not those behind its hull of competing phases."]}}